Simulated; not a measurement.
{"formula": "Ba6SbS4", "space_group": "Cmcm", "property": "electric field gradients and quadrupole couplings", "method": {"name": "r²SCAN+rVV10", "program": "dft", "known_error": "In our tests on 74 crystals, none a known magnet or with a U, 83 quadrupole couplings lay typically 10% from the measured ones, but small ones can be far off, and in four salts with nearly degenerate d orbitals Fe's Mössbauer splittings were mostly 1.6 to 3 times too large."}, "notes": ["The gradients are for atoms at rest. Vzz is the tensor's principal value of largest size. A coupling is the size of eQVzz/h, for the isotope's tabulated quadrupole moment Q (Stone, IAEA, INDC(NDS)-0833, 2021). A site's number counts its element's sites in the structure's order.", "Spin–orbit coupling is left out, which can move the gradients at and beside Sb. In our tests it moved some heavy elements' by next to nothing, and Bi's in Bi₂Se₃ by over half.", "The gradients are those of the magnetic state, whose order, uneven filling of the orbitals or slight distortion can give a site a gradient or an asymmetry that the structure's symmetry forbids. Where it makes a site's atoms differ, the largest is given. An NQR line leaves out the hyperfine field of that order, which would split it.", "The remaining notes are on the crystal's structure and ground state.", "r²SCAN+rVV10 can give a metal moments that are too large, or that the real one lacks, and can choose the wrong order."], "caution": "Some of these results are doubtful; see the notes after them.", "structure": {"cell": {"a": 4.642, "b": 14.879, "c": 22.99}, "sites": [["Ba", "4a", 0, 0, 0], ["Ba", "4c", 0, 0.1687, 0.25], ["Ba", "8f", 0, 0.2725, 0.5846], ["Ba", "8f", 0, 0.457, 0.1621], ["Sb", "4c", 0, 0.8415, 0.25], ["S", "8f", 0, 0.0936, 0.1221], ["S", "8f", 0, 0.3624, 0.0407]], "relaxed_in": "r²SCAN+rVV10", "starting_structure": "a calculated one from the Alexandria database"}, "values": {"sites": {"Ba1": {"Vzz_1e21_V_per_m2": -4.36, "asymmetry": 0.61, "isotope": "137Ba", "quadrupole_coupling_size_MHz": 24.9, "highest_NQR_line_MHz": 13.2}, "Ba2": {"Vzz_1e21_V_per_m2": -3.22, "asymmetry": 0.49, "isotope": "137Ba", "quadrupole_coupling_size_MHz": 18.4, "highest_NQR_line_MHz": 9.56}, "Ba3": {"Vzz_1e21_V_per_m2": 6.5, "asymmetry": 0.51, "isotope": "137Ba", "quadrupole_coupling_size_MHz": 37.1, "highest_NQR_line_MHz": 19.3}, "Ba4": {"Vzz_1e21_V_per_m2": 6.65, "asymmetry": 0.33, "isotope": "137Ba", "quadrupole_coupling_size_MHz": 37.9, "highest_NQR_line_MHz": 19.3}, "Sb": {"Vzz_1e21_V_per_m2": -13.2, "asymmetry": 0.43, "Vzz_axis": "along a", "isotope": "121Sb", "quadrupole_coupling_size_MHz": 174, "highest_NQR_line_MHz": 50.4}, "S1": {"Vzz_1e21_V_per_m2": -0.81, "asymmetry": 0.46, "isotope": "33S", "quadrupole_coupling_size_MHz": 1.36, "highest_NQR_line_MHz": 0.704}, "S2": {"Vzz_1e21_V_per_m2": -0.43, "asymmetry": 0.97, "isotope": "33S", "quadrupole_coupling_size_MHz": 0.718, "highest_NQR_line_MHz": 0.411}}}, "ground_state": {"method": "r²SCAN+rVV10", "program": "dft", "energy_above_hull_meV_per_atom": 32, "magnetic_order": "ferromagnetic", "kind_of_order_is_decided_in_this_method": false}, "notes_on_the_results": {"notes": ["By Löwdin's projections, Sb's p orbital along the axis of Vzz holds 1.37 electrons, and the two across it 1.32 each on average. These counts move charge from anions to cations, so they compare only between sites with like neighbours, and to about 0.03 electron. In our tests an imbalance of under 0.2 electron followed the gradient poorly.", "At Ba1, Ba2, Ba3, Ba4, S1 and S2, a coarser mesh of k-points may change the gradient by up to a quarter, or by 0.04 × 10²¹ V/m² where it is small.", "Where the asymmetry is near 1, Vzz's sign and axis say little.", "The remaining notes are on the crystal's structure and ground state.", "The magnetic order is undecided, since a rougher run with opposed spins, which are slight within the atomic spheres, ended near or below parallel spins and wasn't followed up.", "The ground state's bands, in r²SCAN+rVV10, touch or overlap only slightly, and that functional can close a real gap."]}, "run_times": {"this_property": ["r²SCAN+rVV10 single point with electric field gradients, 2 runs (22 atoms, spin-polarised): 2.4 min (225 k-points) and 3.8 min (300 k-points) on 16 vCPUs (AMD EPYC).", "r²SCAN+rVV10 single point (22 atoms, 225 k-points, spin-polarised): 3.1 min on 16 vCPUs (AMD EPYC).", "Together these used 2.5 vCPU-hours."]}}